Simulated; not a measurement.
{"formula": "Ta(O2)F5", "space_group": "Imm2", "property": "magnetic ground state among collinear orders", "method": {"name": "r²SCAN+rVV10", "program": "dft", "known_error": "On insulators without a U in our tests, it told rightly whether a magnet has a net moment or is an antiferromagnet in 124 of 135, missed measured ordered moments by 0.4 μB on average, and gave an order to 9 of 22 that really have none. Its competing phases and elements may have used one too. Put on one zero, their energies agreed within 0.13 meV per atom in nine of ten, but about one magnetic run in fifty ended in another state."}, "notes": ["The moments are spins alone, and a site's is that within a sphere whose radius is about 0.4 of its atom's shortest bond.", "A label such as O1 counts that element's sites, in the structure's order.", "The values with spin–orbit coupling rest on a further run, with no atom moved and the spins started along c. All the others leave it out.", "Where the moments lie on non-metals, the gap in r²SCAN+rVV10 can be far narrower than a hybrid functional's.", "With spin–orbit coupling a gap in r²SCAN+rVV10 is usually too narrow, so it needn't be nearer the real one than the gap without."], "caution": "Some of these results are doubtful; see the notes after them.", "values": {"magnetic_order": "antiferromagnetic", "kind_of_order_is_decided_in_this_method": true, "net_moment_μB_per_formula_unit": 0.0, "site_moments_μB": {"O1": [0.58, -0.58], "O2": [0.57, -0.57]}, "with_spin_orbit": {"sizes_of_spin_moments_μB": {"O": 0.57}}, "without_it_on_the_same_k_points": {"sizes_of_spin_moments_μB": {"O": 0.57}}, "list_of_orders": [{"order": "the ground state's order (spins opposed in all of the O1–O2 pairs at 2.96 Å, half at 5.48 Å and all of the O1–O1 pairs at 7.18 Å)", "energy_meV_per_magnetic_atom": -1.5}, {"order": "spins opposed in all of the O1–O2 pairs at 2.96 Å, half at 5.48 Å and none of the O1–O1 pairs at 7.18 Å", "energy_meV_per_magnetic_atom": -1.5}, {"order": "spins opposed in none of the O1–O2 pairs at 2.96 Å, all at 5.48 Å and none of the O1–O1 pairs at 7.18 Å", "energy_meV_per_magnetic_atom": 0.0}, {"order": "parallel spins", "energy_meV_per_magnetic_atom": 0}]}, "structure": {"cell": {"a": 7.182, "b": 8.109, "c": 4.161}, "sites": [["Ta", "2a", 0, 0, 0], ["O", "2b", 0, 0.5, 0.0854], ["O", "2b", 0, 0.5, 0.7954], ["F", "2a", 0, 0, 0.4587], ["F", "8e", 0.1803, 0.1599, 0.9228]], "relaxed_in": "r²SCAN+rVV10", "starting_structure": "a calculated one from the Alexandria database"}, "ground_state": {"method": "r²SCAN+rVV10", "program": "dft", "energy_above_hull_meV_per_atom": 80}, "notes_on_the_results": {"notes": ["By their coarse meshes of k-points, the list's energies can be several meV off.", "Spins are parallel out to 1.21 Å, and opposed in all of the O1–O2 pairs at 2.95 Å and in all of the O1–O1 pairs at 4.16 Å. The spins form (101) layers 1.0 to 2.6 Å apart, two up and two down.", "This is the lowest state found from 12 collinear starts. The list's distances and energies, per O, are from rougher runs with fewer k-points, on the structure relaxed from parallel spins. With the two compared states relaxed and with the full k-points, this state lies 1.5 meV per O below parallel spins. The list leaves out further states, from 0.0 up."]}}